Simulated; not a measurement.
{"material": "amorphous Sn₅₇Ga₂₀In₁₇Zn₆ oxide", "family": "amorphous oxide semiconductors", "design": {"base": "Sn", "second": "Zn", "second_percent": 6, "third": "Ga", "third_percent": 20, "fourth": "In", "fourth_percent": 17}, "nominal_atomic_percent": {"Ga": 7.26, "In": 6.17, "O": 63.7, "Sn": 20.69, "Zn": 2.18}, "method": "One cell of this glass, which learned potentials quenched from the melt and DFT then relaxed. One cell's values scatter about the glass's. Springs kept the hot anions from pairing. So fast a quench leaves more disorder than a real glass has, and the composition may really crystallise or unmix. VASP then calculated the cells in r²SCAN+rVV10 at one k-point, without spin. A cell counts as relaxed if no force is over 0.15 eV/Å. A learned potential proposes how the ions follow a strain or a field, and directions in which it slides are pinned. That can leave one cell's modulus a fifth too high. The moduli are Voigt's averages, an upper bound. Neighbours are counted within 1.32 times the cation's usual distance to its three nearest anions, and their means are over the cations. The mean bond length averages each kind of bond's median. The formation energy is from the elements' crystals and molecules, whose runs had their own cutoff and k-meshes, with no correction. The electrons' responses are plain r²SCAN's. ε∞ is from our DFT code, by perturbation theory on a 3×3×3 mesh, with the cells as VASP had relaxed them. The ions' part of κ is VASP's, with Born charges from a finite field at one k-point. The spectrum is VASP's, of independent electrons on a 3×3×3 mesh, with the empty bands raised by HSE06's shift. Tauc's line is fitted where α is 30,000 to 200,000 per cm, and no gap is given where it ends well below the cells' lowest transitions. The index is at 633 nm, from our DFT code's ε∞, with that spectrum's dispersion.", "check_against_measurements": {"summary": "Against measurements on dense films and bulk glasses of oxides and oxynitrides, this method's mean error, and its root-mean-square error in a change, were: density 1% low and 5% (45 cases); Young's modulus 18% low and 21% (29 cases); index 1% high and 3% (34 cases); dielectric constant κ 3% low and 37% (76 cases); Tauc gap 13% low and 23% (31 cases, and 1 with no value). Over amorphous materials of all sorts, they were 1% high and 2% for 50 bond lengths, and 1% high and 13% for 53 coordination numbers. No formation energy or thermal conductivity was compared. Those cases had ε∞ from VASP's finite field at one k-point, so the index and κ with our DFT code's ε∞ haven't been compared with measurements.", "properties": {"density": {"bar": "met", "least_change_taken_as_resolved": "12%"}, "Young's modulus": {"bar": "missed, with an error in a change of 21% (23% among films), against a bar of 11% and 64% for predicting no change", "least_change_taken_as_resolved": "26%"}, "refractive index": {"bar": "missed, with an error in a change of 4.1% among films, against a bar of 3.5% and 19% for predicting no change", "least_change_taken_as_resolved": "7%"}, "dielectric constant κ": {"bar": "missed, with an error in a change of 37% (45% among films), against a bar of 15% and 90% for predicting no change", "least_change_taken_as_resolved": "57%"}, "mean bond length": {"bar": "missed, with an error in a change of 2.7% among films, against a bar of 2% and 22% for predicting no change", "least_change_taken_as_resolved": "4%"}, "mean coordination number": {"bar": "missed, with an error in a change of 13% (15% among films), against a bar of 10% and 69% for predicting no change", "least_change_taken_as_resolved": "17%"}}}, "atoms_in_the_cell": {"Ga": 8, "In": 6, "O": 65, "Sn": 21, "Zn": 2}, "density_g_per_cm3": 6.475, "youngs_modulus_gpa": 144.378, "mean_coordination": 5.622, "mean_bond_length_angstrom": 2.053, "formation_energy_ev_per_atom": -1.818, "static_dielectric_constant": 14.546, "refractive_index": 2.102, "bulk_modulus_gpa": 130.763, "shear_modulus_gpa": 54.856, "electronic_dielectric_constant": 4.223, "hse06_gap_between_levels_at_gamma_ev": 2.606, "failures": [], "structure_from_the_learned_potential": {"cubic_cell_side_angstrom": 10.811, "positions_angstrom": {"Ga": [[0.799, 9.47, 9.286], [5.603, 8.629, 9.083], [2.877, 7.507, 0.036], [2.937, 7.318, 7.905], [4.668, 8.538, 1.735], [4.72, 3.872, 8.221], [5.569, 2.587, 5.268], [6.874, 2.912, 9.932]], "In": [[1.748, 7.087, 3.117], [0.205, 7.067, 6.016], [4.928, 10.621, 4.241], [4.782, 0.632, 9.827], [8.64, 0.111, 9.409], [10.058, 9.19, 3.18]], "O": [[8.36, 6.033, 3.626], [1.429, 10.799, 10.553], [1.63, 3.196, 5.302], [3.806, 1.086, 0.8], [0.267, 10.804, 2.324], [0.657, 8.342, 4.449], [7.166, 7.587, 8.96], [8.085, 1.212, 2.794], [8.964, 0.566, 0.559], [6.171, 4.311, 2.24], [3.818, 9.423, 5.651], [1.143, 6.436, 7.759], [6.149, 6.231, 5.053], [0.651, 5.295, 10.794], [8.314, 9.94, 7.55], [9.447, 3.679, 2.516], [2.942, 4.209, 7.718], [4.836, 7.664, 7.68], [5.524, 10.096, 2.256], [4.979, 3.926, 6.371], [0.278, 2.46, 0.468], [5.864, 4.683, 9.498], [9.525, 6.34, 9.108], [9.294, 10.414, 4.868], [8.376, 6.505, 0.661], [2.936, 1.096, 8.596], [9.703, 8.948, 9.805], [8.042, 4.093, 10.799], [2.984, 6.381, 1.502], [9.373, 1.646, 6.505], [6.581, 0.922, 5.508], [6.303, 8.975, 4.972], [10.429, 2.02, 4.03], [7.871, 4.709, 7.645], [6.687, 10.196, 10.265], [10.783, 7.581, 1.977], [3.915, 7.39, 3.693], [1.187, 7.96, 10.277], [5.179, 10.265, 8.063], [3.861, 1.327, 5.704], [7.368, 3.34, 5.012], [1.943, 2.139, 2.495], [3.128, 6.271, 9.451], [3.215, 6.605, 6.171], [5.865, 7.124, 2.012], [3.802, 4.057, 1.345], [6.363, 1.783, 0.582], [10.715, 8.807, 7.306], [0.288, 3.335, 8.436], [2.906, 10.752, 3.498], [1.403, 0.325, 6.047], [10.751, 0.367, 8.545], [1.207, 5.656, 4.908], [4.518, 8.489, 10.579], [2.818, 8.929, 1.581], [1.044, 4.891, 2.631], [2.39, 9.13, 8.203], [8.267, 2.142, 8.921], [5.184, 1.856, 3.565], [3.872, 4.403, 3.978], [8.874, 7.054, 6.286], [2.371, 3.338, 10.09], [9.718, 4.402, 5.797], [5.464, 2.302, 8.84], [8.142, 9.086, 2.407]], "Sn": [[1.759, 3.826, 1.17], [7.854, 5.342, 5.55], [2.198, 0.069, 1.619], [3.222, 10.641, 7.084], [8.404, 1.526, 4.729], [4.582, 5.648, 2.612], [3.012, 4.669, 5.723], [4.963, 2.555, 1.781], [1.219, 1.743, 9.515], [0.081, 4.054, 4.157], [9.3, 3.302, 7.601], [2.119, 1.466, 4.482], [10.339, 10.639, 6.548], [10.316, 7.051, 0.135], [1.559, 4.954, 9.023], [8.048, 4.946, 1.924], [7.29, 10.633, 1.425], [4.828, 7.654, 5.578], [8.952, 8.038, 8.077], [7.609, 5.705, 9.598], [9.969, 1.686, 1.948]], "Zn": [[6.644, 10.148, 6.606], [7.172, 7.73, 3.475]]}}, "structure_relaxed_by_dft": {"cubic_cell_side_angstrom": 10.799, "positions_angstrom": {"Ga": [[0.799, 9.456, 9.264], [5.612, 8.641, 9.1], [2.887, 7.489, 0.032], [2.946, 7.322, 7.888], [4.642, 8.502, 1.79], [4.71, 3.888, 8.228], [5.552, 2.592, 5.274], [6.864, 2.896, 9.937]], "In": [[1.754, 7.111, 3.107], [0.205, 7.064, 6.001], [4.923, 10.619, 4.244], [4.742, 0.63, 9.812], [8.624, 0.104, 9.403], [10.033, 9.177, 3.181]], "O": [[8.393, 6.01, 3.626], [1.437, 10.785, 10.537], [1.63, 3.207, 5.288], [3.799, 1.074, 0.805], [0.264, 10.784, 2.319], [0.662, 8.357, 4.451], [7.163, 7.573, 8.948], [8.075, 1.196, 2.797], [8.95, 0.545, 0.565], [6.18, 4.288, 2.246], [3.821, 9.425, 5.645], [1.149, 6.43, 7.734], [6.161, 6.248, 5.006], [0.649, 5.29, 10.775], [8.306, 9.924, 7.541], [9.428, 3.652, 2.524], [2.925, 4.185, 7.7], [4.855, 7.673, 7.67], [5.509, 10.075, 2.268], [4.993, 3.952, 6.374], [0.266, 2.451, 0.459], [5.848, 4.703, 9.512], [9.518, 6.313, 9.087], [9.272, 10.4, 4.859], [8.375, 6.496, 0.661], [2.914, 1.115, 8.577], [9.692, 8.924, 9.799], [8.048, 4.078, 10.789], [2.983, 6.357, 1.507], [9.369, 1.654, 6.489], [6.57, 0.933, 5.533], [6.309, 8.983, 4.97], [10.453, 2.005, 4.025], [7.842, 4.703, 7.633], [6.673, 10.163, 10.243], [10.773, 7.586, 1.971], [3.95, 7.422, 3.66], [1.194, 7.938, 10.251], [5.153, 10.273, 8.052], [3.83, 1.356, 5.688], [7.363, 3.344, 5.006], [1.957, 2.142, 2.478], [3.144, 6.25, 9.428], [3.236, 6.602, 6.149], [5.882, 7.084, 1.981], [3.806, 4.048, 1.333], [6.361, 1.757, 0.6], [10.705, 8.793, 7.3], [0.276, 3.335, 8.428], [2.895, 10.74, 3.5], [1.381, 0.327, 6.037], [10.73, 0.371, 8.536], [1.221, 5.667, 4.888], [4.511, 8.485, 10.589], [2.783, 8.9, 1.596], [1.017, 4.886, 2.615], [2.39, 9.134, 8.179], [8.25, 2.132, 8.905], [5.203, 1.848, 3.564], [3.888, 4.405, 3.977], [8.857, 7.046, 6.27], [2.372, 3.332, 10.077], [9.717, 4.402, 5.799], [5.438, 2.308, 8.855], [8.118, 9.062, 2.407]], "Sn": [[1.755, 3.824, 1.163], [7.843, 5.332, 5.542], [2.192, 0.055, 1.618], [3.208, 10.654, 7.062], [8.381, 1.522, 4.727], [4.596, 5.629, 2.595], [3.011, 4.665, 5.716], [4.953, 2.541, 1.783], [1.207, 1.746, 9.504], [0.08, 4.057, 4.156], [9.279, 3.3, 7.592], [2.063, 1.461, 4.467], [10.31, 10.623, 6.543], [10.31, 7.043, 0.13], [1.557, 4.951, 9.003], [8.048, 4.935, 1.922], [7.268, 10.61, 1.428], [4.841, 7.663, 5.571], [8.943, 8.018, 8.066], [7.603, 5.694, 9.59], [9.955, 1.676, 1.945]], "Zn": [[6.62, 10.135, 6.622], [7.161, 7.697, 3.477]]}}, "run_times": ["r²SCAN response to a field in our DFT code, 4 runs (99 to 102 atoms): 28 to 37 s each on one H100."]}